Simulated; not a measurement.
{"formula": "LiMgScF6", "space_group": "P4_2nm", "property": "Bader charges", "method": {"name": "r²SCAN, with Bader's analysis of the density", "program": "our DFT code", "known_error": "In our tests on over 100 crystals, our DFT code's and VASP's mean charges of an element differed by 0.01 e in the median, and by about 0.3 e at most, in perchlorates, where our DFT code's match a calculation with all the electrons."}, "notes": ["A Bader charge is not an oxidation state: in a salt it's usually smaller, and in an alloy it also counts how the atoms share the space.", "Our own script averages the atoms' charges, and gives any maximum of the density on a bond between two like atoms of a non-metal or metalloid to those atoms.", "The remaining notes are on the crystal's structure and ground state.", "The gap of a halide in r²SCAN is typically 25 to 35% too narrow, by our tests."], "structure": {"cell": {"a": 4.704, "c": 9.235}, "sites": [["Li", "2a", 0, 0, 0], ["Mg", "2a", 0, 0, 0.3302], ["Sc", "2a", 0, 0, 0.6659], ["F", "4c", 0.1941, 0.1941, 0.4964], ["F", "4c", 0.1966, 0.1966, 0.1693], ["F", "4c", 0.2022, 0.2022, 0.8284]], "relaxed_in": "r²SCAN", "starting_structure": "a calculated one from the Alexandria database"}, "values": {"mean_charges_e": {"Li": 0.93, "Mg": 1.8, "Sc": 2.26, "F": -0.83}, "mean_basin_volumes_Å3": {"Li": 3.0, "Mg": 4.5, "Sc": 8.1, "F": 14.4}}, "ground_state": {"method": "r²SCAN", "program": "our DFT code", "energy_above_hull_meV_per_atom": 7, "magnetic_order": "none"}, "run_times": {"this_property": ["Our DFT code, r²SCAN single point with Bader charges (18 atoms, 192 k-points): 14 s on 4 vCPUs (AMD EPYC)."]}}